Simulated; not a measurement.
{"formula": "BaZrWO6", "space_group": "P-31c", "property": "dielectric response", "method": {"name": "r²SCAN perturbation theory, at 0 K", "program": "dft", "known_error": "In our tests against measurements, in r²SCAN, electronic permittivities under 5, in transition metals' compounds, were typically 10% off (4 crystals), and static ones under 20 were 4% off (85, mostly measured at room temperature)."}, "notes": ["The indices and the reflectance, at normal incidence, hold well below the gap and above the vibrations, and the polarisability is by Clausius and Mossotti's relation. A single permittivity is a mean over directions, and the single index and the reflectance follow from the mean electronic permittivity. The principal indices are listed lowest first, and the birefringence is their spread.", "Tensors have x along a and y in the plane of a and b, and a Born tensor is that of the atom at its site's listed position, with a row for each direction of the field.", "The listed frequencies are harmonic, at Γ and transverse, with each degenerate set given once. Stability away from Γ wasn't calculated.", "The values leave out spin–orbit coupling.", "The remaining notes are on the crystal's structure and ground state.", "In a wide-gap oxide of Ti, V, Nb, Ta, Mo or W, the gap in r²SCAN is typically 0 to 15% below the measured edge of absorption, by our tests."], "values": {"static_permittivity": 17.5, "electronic_permittivity": 3.83, "ionic_permittivity": 13.7, "refractive_index": 1.96, "principal_refractive_indices": [1.784, 2.038, 2.038], "birefringence": 0.253, "reflectance_below_the_gap": 0.105, "electronic_polarisability_Å3_per_formula_unit": 16.6, "static_permittivity_tensor": [[20.2, 0, 0], [0, 20.2, 0], [0, 0, 12.1]], "electronic_permittivity_tensor": [[4.15, 0, 0], [0, 4.15, 0], [0, 0, 3.18]], "born_charges_e": [{"site": "Ba", "mean": 2.96, "tensor": [[2.67, -0.14, 0], [0.14, 2.67, 0], [0, 0, 3.52]]}, {"site": "Zr", "mean": 4.83, "tensor": [[6.12, 0, 0], [0, 6.12, 0], [0, 0, 2.26]]}, {"site": "W", "mean": 6.73, "tensor": [[7.73, 0, 0], [0, 7.73, 0], [0, 0, 4.73]]}, {"site": "O", "mean": -2.42, "tensor": [[-3.11, -1.12, -0.02], [-1.11, -2.4, -0.9], [-0.03, -0.78, -1.75]]}], "infrared_active_frequencies_cm-1": [46, 72, 87, 93, 153, 211, 275, 289, 416, 465, 488, 547, 553, 624], "permittivity_that_each_adds": [0.4, 0.17, 2.65, 1.97, 0.01, 0.05, 1.39, 3.29, 2.73, 0.39, 0.07, 0.03, 0.5, 0.04], "other_optical_frequencies_cm-1": [42, 52, 82, 136, 170, 214, 223, 236, 276, 293, 430, 468, 490, 556, 636, 664, 665, 682, 788, 789], "highest_polar_longitudinal_frequency_cm-1": 717}, "structure": {"cell": {"a": 5.416, "c": 11.268}, "sites": [["Ba", "2b", 0, 0, 0], ["Zr", "2c", "1/3", "2/3", 0.25], ["W", "2d", "2/3", "1/3", 0.25], ["O", "12i", 0.0226, 0.4018, 0.6517]], "relaxed_in": "r²SCAN", "starting_structure": "a calculated one from the Alexandria database"}, "ground_state": {"method": "r²SCAN", "program": "dft", "energy_above_hull_meV_per_atom": 91, "magnetic_order": "none"}, "notes_on_the_results": {"notes": ["Of the 13.7 that the ions add to the mean permittivity, 3.29 comes from the vibration at 289 cm⁻¹ (kinetic energy 73% O and 27% W), 2.73 from that at 416 cm⁻¹ (93% O) and 2.65 from that at 87 cm⁻¹ (72% Ba and 13% W). The lowest vibration that adds 0.1 or more is at 46 cm⁻¹ (60% Zr and 38% W), and adds 0.40. The polar vibrations' mean frequency, weighted by what each adds and taken over inverse squares, is 125 cm⁻¹.", "The lowest optical vibration's kinetic energy is 64% W and 34% Zr, and the highest one's 100% O.", "The structure's symmetry forbids piezoelectricity."]}, "run_times": {"this_property": ["r²SCAN DFPT Γ-point phonons, permittivity and Born charges with their ground state (18 atoms, 48 k-points, further k-points of its own for the field's response): 39 s on 16 vCPUs (Intel Xeon)."]}}